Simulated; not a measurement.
{"formula": "Nb2C", "space_group": "P-31m", "property": "electric field gradients and quadrupole couplings", "method": {"name": "r²SCAN", "program": "dft", "known_error": "In our tests on 74 crystals, 83 quadrupole couplings of various elements lay typically 10% from the measured ones, and within 25% four times in five, though small ones can be far off."}, "notes": ["The gradients are for atoms at rest. Vzz is the tensor's principal value of largest size. A coupling is the size of eQVzz/h, for the isotope's tabulated quadrupole moment Q (Stone, IAEA, INDC(NDS)-0833, 2021). A site's number counts its element's sites in the structure's order."], "caution": "Some of these results are doubtful; see the notes after them.", "values": {"sites": {"Nb": {"Vzz_1e21_V_per_m2": -9.64, "asymmetry": 0.81, "Vzz_axis": "at 46° to its shortest bond (to C)", "isotope": "93Nb", "quadrupole_coupling_size_MHz": 74.6, "highest_NQR_line_MHz": 11.7}, "C1": {"Vzz_1e21_V_per_m2": 0.06, "asymmetry": 0.0}, "C2": {"Vzz_1e21_V_per_m2": 0.21, "asymmetry": 0.0}}}, "structure": {"cell": {"a": 5.431, "c": 4.948}, "sites": [["Nb", "6k", 0.3376, 0, 0.2491], ["C", "1a", 0, 0, 0], ["C", "2d", "1/3", "2/3", 0.5]], "relaxed_in": "r²SCAN", "starting_structure": "a calculated one from the Materials Cloud three-dimensional crystals database, as copied in the data set Massive Atomic Diversity"}, "ground_state": {"method": "r²SCAN", "program": "dft", "energy_above_hull_meV_per_atom": 21, "magnetic_order": "none"}, "notes_on_the_results": {"notes": ["By Löwdin's projections, Nb's d orbitals hold 4.10 electrons, and dxy + dx²−y² − (dxz + dyz)/2 − dz² is +0.04, with z along the axis of Vzz. These counts move charge from anions to cations, so they compare only between sites with like neighbours, and to about 0.03 electron. A positive imbalance makes Vzz more positive, but uneven p orbitals, which aren't counted, often outweigh it.", "At C1 and C2, a coarser mesh of k-points may change the gradient by up to a quarter, or by 0.04 × 10²¹ V/m² where it is small.", "Where the asymmetry is near 1, Vzz's sign and axis say little.", "The remaining notes are on the crystal's structure and ground state.", "The crystal lies 21 meV per atom above another structure of this formula, one from the Materials Project in space group Pnma."]}, "run_times": {"this_property": ["r²SCAN single point with electric field gradients, 2 runs (9 atoms): 9 s (3,825 k-points) and 9 s (1,872 k-points) on 16 vCPUs.", "r²SCAN single point (9 atoms, 810 k-points): 9 s on 4 vCPUs (AMD EPYC).", "Together these used 5.4 vCPU-minutes."]}}